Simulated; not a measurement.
{"formula": "Li2Si2O5", "space_group": "Pbcn", "property": "electric field gradients and quadrupole couplings", "method": {"name": "r²SCAN", "program": "dft", "known_error": "In our tests on 74 crystals, 83 quadrupole couplings of various elements lay typically 10% from the measured ones, and within 25% four times in five, though small ones can be far off."}, "notes": ["The gradients are for atoms at rest. Vzz is the tensor's principal value of largest size. A coupling is the size of eQVzz/h, for the isotope's tabulated quadrupole moment Q (Stone, IAEA, INDC(NDS)-0833, 2021). A site's number counts its element's sites in the structure's order.", "The remaining notes are on the crystal's structure and ground state.", "The gap in r²SCAN is typically 20 to 30% too narrow, by our tests."], "caution": "Some of these results are doubtful; see the notes after them.", "structure": {"cell": {"a": 5.66, "b": 4.789, "c": 14.639}, "sites": [["Li", "8d", 0.0983, 0.192, 0.0509], ["Si", "8d", 0.0937, 0.3072, 0.8519], ["O", "4c", 0, 0.7568, 0.25], ["O", "8d", 0.0763, 0.2111, 0.5681], ["O", "8d", 0.1495, 0.3561, 0.3614]], "relaxed_in": "r²SCAN", "starting_structure": "a measured one from the Crystallography Open Database"}, "values": {"sites": {"Li": {"Vzz_1e21_V_per_m2": -0.152, "asymmetry": 0.87, "Vzz_axis": "at 20° to its shortest bond (to O)", "isotope": "7Li", "quadrupole_coupling_size_MHz": 0.147, "highest_NQR_line_MHz": 0.082}, "Si": {"Vzz_1e21_V_per_m2": -3.68, "asymmetry": 0.2}, "O1": {"Vzz_1e21_V_per_m2": 9.38, "asymmetry": 0.09, "isotope": "17O", "quadrupole_coupling_size_MHz": 5.81, "highest_NQR_line_MHz": 1.74}, "O2": {"Vzz_1e21_V_per_m2": 4.49, "asymmetry": 0.09, "isotope": "17O", "quadrupole_coupling_size_MHz": 2.78, "highest_NQR_line_MHz": 0.832}, "O3": {"Vzz_1e21_V_per_m2": 7.81, "asymmetry": 0.66, "isotope": "17O", "quadrupole_coupling_size_MHz": 4.83, "highest_NQR_line_MHz": 1.35}}}, "ground_state": {"method": "r²SCAN", "program": "dft", "energy_above_hull_meV_per_atom": 2, "magnetic_order": "none"}, "notes_on_the_results": {"notes": ["Where the asymmetry is near 1, Vzz's sign and axis say little."]}, "run_times": {"this_property": ["r²SCAN single point with electric field gradients (36 atoms, 100 k-points): 7 s on 16 vCPUs (AMD EPYC)."]}}